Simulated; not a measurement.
{"formula": "AgCr2PaO8", "space_group": "I-4m2", "property": "orbital make-up of the electronic states", "method": {"name": "r²SCAN, with Löwdin's projections of the states", "program": "our DFT code", "known_error": "In our tests on 61 crystals, our DFT code and VASP agreed within 0.05 eV on a centre and 1 point on a share nine times in ten, but another choice of orbitals often changes a share by 10 to 60% of itself, and typically moves a centre by 0.1 eV, or by 0.3 for an early metal's d and 0.7 for a metal's p."}, "notes": ["Our DFT code projects the states on free atoms' orbitals, made orthogonal by Löwdin's method, and our own script averages over energy, so counts and shares are approximate.", "A shell's centre is the mean energy of the middle 80% of its filled states, over all its element's atoms, and its marks are the means around their 10% and 90% points. Its count includes its share of the bonds, so a formally empty shell has one too.", "What a shell has below the lowest energy that is counted, as in the 2s bands of N, O and F, is left out, so its count can be short.", "Energies are from the valence-band top, and states are counted down to −12 eV. A shell may have gaps between its marks, so its centre is a mean and needn't be a level. Weight in a distant band can pull a mark far out, and the centre too.", "In reality the 5f states of Pa are much changed by spin–orbit coupling and by correlation, which are left out, so their figures are only a rough guide.", "The shares of the highest filled and the lowest empty state are means over any states that are degenerate with them. Those within 0.3 eV can differ, since a flatter band nearby can outweigh that state.", "The rest of the states lies in shells that aren't named, such as most elements' outer s, or in no orbital, as between the atoms. Most metals' empty p shells aren't projected on, so their neighbours' counts and shares take in part of that weight.", "The d shell of Pa is wide enough to take in part of the neighbours' states, so its weight in the filled states can be too high.", "The remaining notes are on the crystal's structure and ground state.", "Few compounds of Pa have been made, so a missing competing phase is likelier than usual.", "r²SCAN can choose the wrong magnetic order, or give one to a crystal that really has none."], "caution": "The crystal's structure or ground state is in some doubt; see the notes after the results.", "values": {"filled_shells": {"Ag 4d": {"electrons_per_atom": 9.8, "centre_eV": -2.18, "lower_mark_eV": -4.6, "upper_mark_eV": -1.3}, "Cr 3d": {"electrons_per_atom": 3.9, "centre_eV": -4.95, "lower_mark_eV": -6.6, "upper_mark_eV": -0.9}, "Pa 6d": {"electrons_per_atom": 1.6, "centre_eV": -5.2, "lower_mark_eV": -6.6, "upper_mark_eV": -2.6}, "Pa 5f": {"electrons_per_atom": 1.5, "centre_eV": -3.68, "lower_mark_eV": -5.4, "upper_mark_eV": -0.8}, "O 2p": {"electrons_per_atom": 4.7, "centre_eV": -4.32, "lower_mark_eV": -6.3, "upper_mark_eV": -2.2}}, "shares_within_0.3_eV_of_the_valence_band_top_percent": {"Cr 3d": 46, "O 2p": 39, "Pa 5f": 9, "Pa 6d": 2, "Ag 4d": 1, "the rest": 3}, "shares_within_0.3_eV_of_the_conduction_band_bottom_percent": {"Cr 3d": 52, "O 2p": 28, "Pa 5f": 11, "Ag 4d": 2, "Pa 6d": 1, "the rest": 6}, "shares_of_the_highest_filled_state_percent": {"Cr 3d": 46, "O 2p": 41, "Pa 5f": 10, "Ag 4d": 1, "the rest": 2}, "shares_of_the_lowest_empty_state_percent": {"Cr 3d": 56, "O 2p": 24, "Pa 5f": 11, "Pa 6d": 2, "the rest": 8}, "other_spins_edge_below_the_valence_band_top_eV": 1.02, "other_spins_edge_above_the_conduction_band_bottom_eV": 0.05, "top_and_bottom_have_opposite_spins": false}, "structure": {"cell": {"a": 7.041, "c": 6.436}, "sites": [["Ag", "2a", 0, 0, 0], ["Cr", "2b", 0, 0, 0.5], ["Cr", "2c", 0, 0.5, 0.25], ["Pa", "2d", 0, 0.5, 0.75], ["O", "8i", 0.2064, 0, 0.3455], ["O", "8i", 0.3198, 0, 0.9132]], "relaxed_in": "r²SCAN", "starting_structure": "a calculated one from the Alexandria database"}, "ground_state": {"method": "r²SCAN", "program": "our DFT code", "energy_above_hull_meV_per_atom": 83, "magnetic_order": "ferromagnetic", "kind_of_order_is_decided_in_this_method": false}, "notes_on_the_results": {"notes": ["The remaining notes are on the crystal's structure and ground state.", "The magnetic order is undecided, since the lowest states are too close to rank with confidence.", "The gap depends on the order: in r²SCAN and on the same k-points, another state, with opposed spins and no net moment, has a gap that is 0.29 eV wider.", "Without a U, the gap in r²SCAN of a compound with moments on an open d shell can be several times too narrow."]}, "run_times": {"this_property": ["Our DFT code, r²SCAN single point with density of states (12 atoms, 6×6×6 k-mesh, 12×12×12 k-mesh for the density of states, spin-polarised): 38 s on 16 vCPUs (AMD EPYC)."]}}